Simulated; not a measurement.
{"property": "formation energy and charge levels of a defect in a 2D semiconductor or insulator", "host": "monolayer WSe₂ (2H) under 2% biaxial tension", "formula": "WSe2", "defect": "Zr on a site of W", "symbol": "Zr_W", "series": ["Atoms on a site of W, in monolayer WSe₂ under 2% biaxial tension, with what is put in changing", "Zr_W in monolayer WSe₂, with the biaxial strain changing"], "method": "Plane-wave PAW DFT in our DFT code, on a free-standing monolayer that repeats only in its plane, with no symmetry and no vibrations. r²SCAN+rVV10 made 60 rough relaxations in a cell of 48 sites at one k-point, from different sites, remade bonds, random moves and net spins, and from the lowest neutral shapes among 120 relaxations in a learned potential. The search had no starts from the learned potential PET-MAD. In 3,051 other cases its starts gave a neutral form over 0.1 eV (4% of a typical gap) below the other first starts' in 1.0%, and such a form of another defect in 2.4%. That test covered only neutral states. r²SCAN+rVV10 relaxed the lowest few at each charge in the main cell of 108 sites at Γ, and HSE06, which has no dispersion here, relaxed the lowest few of those, and each charge's shape at the next. r²SCAN+rVV10 also tried HSE06's lowest. rev-vdW-DF2 relaxed only r²SCAN+rVV10's lowest, or failing that HSE06's. Each of these three functionals has its own lattice, which is strained and held. Forces were brought under 0.025 eV/Å. The charges from −2 to +2 were tried. The screened hybrid is a single point on HSE06's structure. It is r²SCAN with a share of exact exchange that follows the sheet's calculated screening, from 6% at short range to 100% at long range. Spin–orbit coupling is only in the values that name it, which are single points with any moment along the normal. Each listed charge's lowest state in the main cell was tested by our DFT code's search for lower electronic states. A charged cell is corrected to a lone defect by our own form of the dielectric-slab correction (after Komsa and others, Phys. Rev. X 4, 031044), with r²SCAN+rVV10's static polarisabilities and the far atoms' potentials.", "lab_check_and_known_error": "This kind missed its lab check for levels, sites and ionisation energies, and passed it for the type of doping. The levels were measured by tunnelling in Mo and W dichalcogenides on substrates, while these sheets are free, and are themselves uncertain by 0.1 to 0.35 eV. With spin–orbit shifts added, HSE06's one-electron levels missed 21 measured depths by 0.30 eV on average (14% of the gap, against a mark of 10%), mostly by being shallower, and ordered 87% of clearly different pairs rightly. Its charge transition levels missed 12 by 0.29 eV (15%), the screened hybrid's by 0.27 (14%), and both ordered only 55% rightly. HSE06 had the measured type of doping in 24 of 26 cases, and the site, shape or spin in 10 of 14, some of them measured on thicker crystals, and two hosts' ionisation energies missed by 3% on average. Before doubtful measurements were set aside those were 25 of 29, 10 of 15 and, for three hosts, 6%. No formation energy was checked against a measurement. In r²SCAN+rVV10, and mostly in Mo and W dichalcogenides, a cell about twice as large moved formation energies and levels by 0.02 eV on average (under 1% of the mean energy or gap), though a shallow carrier's can move by 0.2. In that functional VASP repeated 49 formation energies to 0.02 eV on average (0.7% of their mean size), and 99 levels to under 0.01 eV (0.3% of the gap). In 59 cases from across this kind, a search with three times the starts found an HSE06 state that was over 0.1 eV lower (4% of a typical gap) at 10 of 195 charges, by up to 0.85 eV, though at none in a Mo or W dichalcogenide.", "definitions": "A defect counts as named while its guests stay near their sites and no other atom leaves its own by most of a bond. Other defects of the same atoms, such as swaps, weren't searched in full. Charge transition levels are thermodynamic, between the lowest shapes and spins found at each charge, and include the weakly screened energy of charging a sheet in vacuum. Of the band gaps, only the screened hybrid's and G₀W₀'s have that energy too, so a level just beyond another method's edge (a negative depth) can be inside a free sheet's gap. The screened hybrid's depths can be a few tenths of an eV too large, as its gap is mostly wider than G₀W₀'s and lacks spin–orbit coupling. A substrate or a dielectric would narrow the gap, and make donors and acceptors shallower. A carrier spreads over the cell if its mean weight on the outer half of the atoms is over 60% of that on all. A charge that is only such a carrier isn't counted, and a method that doesn't hold a charge has no value for its levels. A defect that is positive at mid-gap acts as a donor, and one that is negative as an acceptor, while a neutral one may still be a deep trap. There two charges are given where a level lies within 0.1 eV, and a neutral defect's spread carrier counts as given up. The screening length is 2π times the in-plane polarisability. One-electron levels are Kohn–Sham eigenvalues above that method's valence band, aligned by the far atoms with no charge correction. They're among the ten bands on either side of the last filled one, less those that spread over the cell. Without spin or spin–orbit coupling each holds two electrons. HSE06's solid reservoirs have r²SCAN+rVV10's cells, which are scaled to its own minimum unless they hold layers, chains or molecules. In a limit that is rich in one of the host's elements, the monolayer sets the other's, and no further compound is considered. A method in which the monolayer is unstable against its elements has no such limits. Heights count from the bent sheet, and nearest atoms are in Å from the defect's middle, with z along the normal. Moments are Hirshfeld's. A small v is a vacancy.", "notes": ["Zr_W(+1) has another spin within 0.05 eV in HSE06, so its spin is undecided.", "Zr_W(0) is counted, in r²SCAN+rVV10 and the runs that start from it, with a net spin of 0 μB.", "Zr_W(0) has another spin within 0.05 eV in HSE06, so its spin is undecided.", "At the charge +2, HSE06 didn't hold a further hole at the defect."], "host_values": {"lattice_constants_Å": {"HSE06": [3.353], "r²SCAN+rVV10": [3.365], "rev-vdW-DF2": [3.37]}, "bonds_in_HSE06_Å": {"W–Se": [2.54]}, "band_gap_eV": {"HSE06": 1.79, "screened hybrid": 2.29, "r²SCAN+rVV10": 1.46, "rev-vdW-DF2": 1.37, "r²SCAN+rVV10 with spin–orbit coupling": 1.17}, "valence_band_from_the_vacuum_eV": {"HSE06": -5.56, "screened hybrid": -5.84, "r²SCAN+rVV10": -5.44, "rev-vdW-DF2": -5.41, "r²SCAN+rVV10 with spin–orbit coupling": -5.17}, "static_screening_length_in_r²SCAN+rVV10_Å": 45.5, "formation_energy_eV_per_formula_unit": {"HSE06": -1.91, "r²SCAN+rVV10": -1.59, "rev-vdW-DF2": -1.45}}, "formation_energy_when_neutral_eV": {"caution": "Some of these results are doubtful; see the notes after them.", "from hcp Zr and bcc W": {"HSE06": -1.45, "r²SCAN+rVV10": -1.64, "rev-vdW-DF2": -1.31}, "on the two limits": "They are lower bounds, since a guest's own compounds with the host's elements may form first, which can raise them by several eV.", "W-rich, with Zr from hcp Zr": {"HSE06": -1.45, "r²SCAN+rVV10": -1.64, "rev-vdW-DF2": -1.31}, "Se-rich, with Zr from hcp Zr": {"HSE06": -3.35, "r²SCAN+rVV10": -3.23, "rev-vdW-DF2": -2.75}, "notes_on_the_results": {"caution": ["At the charge 0, r²SCAN+rVV10 has another shape or spin than HSE06, and rev-vdW-DF2 starts from that."]}}, "charge_with_the_Fermi_level_at_mid_gap": {"HSE06": "-1", "screened hybrid": "-1", "r²SCAN+rVV10": "-1", "rev-vdW-DF2": "-1"}, "charges_stable_within_the_gap": {"HSE06": [0, -1, -2], "screened hybrid": [1, 0, -1, -2]}, "charge_transition_levels": [{"transition": "(+1/0)", "caution": "Some of these results are doubtful; see the notes after them.", "from_the_vacuum_eV": {"HSE06": -5.64, "screened hybrid": -5.64, "r²SCAN+rVV10": -5.6, "rev-vdW-DF2": -5.6}, "above_the_valence_band_eV": {"HSE06": -0.07, "screened hybrid": 0.2, "r²SCAN+rVV10": -0.16, "rev-vdW-DF2": -0.19}, "below_the_conduction_band_eV": {"HSE06": 1.87, "screened hybrid": 2.09, "r²SCAN+rVV10": 1.62, "rev-vdW-DF2": 1.56}, "notes_on_the_results": {"caution": ["The defect overlaps its images, so this value depends on the cell's size. In r²SCAN+rVV10 it moves by -0.17 eV from Γ to the zone's boundary. At the charge 0, r²SCAN+rVV10 has another shape or spin than HSE06, and rev-vdW-DF2 starts from that."]}}, {"transition": "(0/-1)", "caution": "Some of these results are doubtful; see the notes after them.", "from_the_vacuum_eV": {"HSE06": -4.83, "screened hybrid": -4.85, "r²SCAN+rVV10": -4.84, "rev-vdW-DF2": -4.9, "r²SCAN+rVV10 with spin–orbit coupling": -4.74}, "above_the_valence_band_eV": {"HSE06": 0.73, "screened hybrid": 1.0, "r²SCAN+rVV10": 0.59, "rev-vdW-DF2": 0.51, "r²SCAN+rVV10 with spin–orbit coupling": 0.43}, "below_the_conduction_band_eV": {"HSE06": 1.06, "screened hybrid": 1.29, "r²SCAN+rVV10": 0.86, "rev-vdW-DF2": 0.86, "r²SCAN+rVV10 with spin–orbit coupling": 0.73}, "notes_on_the_results": {"caution": ["At the charge 0, r²SCAN+rVV10 has another shape or spin than HSE06, and rev-vdW-DF2 starts from that."]}}, {"transition": "(-1/-2)", "from_the_vacuum_eV": {"HSE06": -3.96, "screened hybrid": -3.97, "r²SCAN+rVV10": -3.93, "rev-vdW-DF2": -3.98, "r²SCAN+rVV10 with spin–orbit coupling": -3.91}, "above_the_valence_band_eV": {"HSE06": 1.6, "screened hybrid": 1.88, "r²SCAN+rVV10": 1.5, "rev-vdW-DF2": 1.43, "r²SCAN+rVV10 with spin–orbit coupling": 1.26}, "below_the_conduction_band_eV": {"HSE06": 0.19, "screened hybrid": 0.41, "r²SCAN+rVV10": -0.05, "rev-vdW-DF2": -0.06, "r²SCAN+rVV10 with spin–orbit coupling": -0.1}}], "agreement_of_the_methods": "HSE06, r²SCAN+rVV10 and rev-vdW-DF2 agree on the sign of the formation energy from the elements, and span 0.33 eV, or 20% of the largest. HSE06, screened hybrid, r²SCAN+rVV10 and rev-vdW-DF2 agree on its charge at mid-gap. From the vacuum, the 4 functionals' (+1/0) levels span 0.04 eV, or 2% of HSE06's gap. From the vacuum, the 4 functionals' (0/-1) levels span 0.07 eV, or 4% of HSE06's gap. From the vacuum, the 4 functionals' (-1/-2) levels span 0.05 eV, or 3% of HSE06's gap.", "states": [{"charge": 1, "method": "HSE06", "net_spin_μB": 3, "structure": "One Zr lies on a site of W, with 6 Se at 2.66 Å and 6 W at 3.46 Å.", "largest_moments_μB": ["Zr 0.34", "W 0.32", "W 0.32", "W 0.32", "W 0.32", "W 0.32", "W 0.32"], "Bader_charges_e": ["Zr +1.85"], "one_electron_levels_in_the_gap_eV": {"HSE06": ["1.54: up, empty, 81% on W, 19% on Se", "0.47 (×2): down, empty, 63% on W, 28% on Se, 9% on Zr", "0.74: down, empty, 52% on W, 34% on Se, 14% on Zr"]}, "charge_correction_eV": 0.68, "nearest_atoms": ["Zr 0.00 0.00 0.00", "Se 0.00 2.08 1.66", "Se 1.80 -1.04 1.66", "Se 0.00 2.08 -1.66", "Se 1.80 -1.04 -1.66", "Se -1.80 -1.04 1.66", "Se -1.80 -1.04 -1.66", "W -1.69 3.02 0.00", "W 1.77 -2.98 0.00", "W 3.46 -0.04 0.00", "W 1.69 3.02 0.00", "W -3.46 -0.04 0.00", "W -1.77 -2.98 0.00"], "next_states_found": [{"higher_by_eV": {"HSE06": 0.01}, "net_spin_μB": 1, "structure": "One Zr lies on a site of W, with 6 Se at 2.66 Å and 6 W at 3.46 Å. Its moments are opposed (a broken-symmetry state), so this isn't a true gap between multiplets."}]}, {"charge": 0, "method": "HSE06", "net_spin_μB": 2, "structure": "One Zr lies on a site of W, with 6 Se at 2.65 (×4) and 2.68 (×2) Å and 6 W at 3.37 (×2), 3.45 (×2) and 3.49 (×2) Å.", "largest_moments_μB": ["W 0.34", "W 0.34", "W 0.30", "W 0.29", "Zr 0.24"], "Bader_charges_e": ["Zr +1.83"], "one_electron_levels_in_the_gap_eV": {"HSE06": ["0.60: down, empty, 62% on W, 29% on Se, 9% on Zr", "0.78: down, empty, 53% on W, 34% on Se, 13% on Zr"], "r²SCAN+rVV10 with spin–orbit coupling": ["0.04 (×2): filled", "0.18 (×2): empty"]}, "nearest_atoms": ["Zr 0.00 0.00 0.00", "Se 0.00 2.11 -1.65", "Se 1.80 -0.99 1.67", "Se -1.80 -0.99 1.67", "Se -1.80 -0.99 -1.67", "Se 0.00 2.11 1.65", "Se 1.80 -0.99 -1.67", "W 1.70 -2.92 0.00", "W -1.69 -2.92 0.00", "W -3.45 -0.02 0.00", "W 3.45 -0.02 0.00", "W -1.69 3.06 0.00", "W 1.69 3.06 0.00"], "next_states_found": [{"higher_by_eV": {"HSE06": 0.0}, "net_spin_μB": 0, "structure": "One Zr lies on a site of W, with 6 Se at 2.65 (×4) and 2.68 (×2) Å and 6 W at 3.38 (×2), 3.45 (×2) and 3.49 (×2) Å. Its moments are opposed (a broken-symmetry state), so this isn't a true gap between multiplets."}]}, {"charge": -1, "method": "HSE06", "net_spin_μB": 1, "structure": "One Zr lies 0.05 Å sideways from a site of W, with 6 Se at 2.63 (×2) and 2.67 (×4) Å and 6 W at 3.37 (×2), 3.41 (×2) and 3.49 (×2) Å.", "largest_moments_μB": ["W 0.31", "W 0.31", "Zr 0.13", "W 0.06", "W 0.06"], "Bader_charges_e": ["Zr +1.81"], "one_electron_levels_in_the_gap_eV": {"HSE06": ["0.11: up, filled, 64% on W, 32% on Se, 5% on Zr", "0.19: up, filled, 55% on W, 33% on Se, 11% on Zr", "0.17: down, filled, 68% on W, 27% on Se, 5% on Zr", "0.22: down, filled, 61% on W, 31% on Se, 8% on Zr", "0.83: down, empty, 55% on W, 34% on Se, 11% on Zr"], "r²SCAN+rVV10 with spin–orbit coupling": ["0.17: filled", "0.24: empty"]}, "charge_correction_eV": 0.73, "nearest_atoms": ["Zr 0.00 0.00 0.00", "Se 1.75 -1.01 1.69", "Se 1.74 -1.01 -1.69", "Se -0.05 2.09 -1.66", "Se -1.83 -1.00 -1.66", "Se -0.05 2.09 1.66", "Se -1.83 -1.00 1.66", "W 1.66 -2.93 0.00", "W 3.37 0.02 0.00", "W 1.66 2.98 0.00", "W -1.75 -2.93 0.00", "W -1.72 3.04 0.00", "W -3.49 -0.03 0.00"]}, {"charge": -2, "method": "HSE06", "net_spin_μB": 0, "structure": "One Zr lies on a site of W, with 6 Se at 2.65 Å and 6 W at 3.41 Å.", "Bader_charges_e": ["Zr +1.79"], "one_electron_levels_in_the_gap_eV": {"HSE06": ["0.28 (×2): filled, 65% on W, 29% on Se, 6% on Zr", "0.42: filled, 51% on W, 36% on Se, 13% on Zr"], "r²SCAN+rVV10 with spin–orbit coupling": ["0.24 (×4): filled"]}, "charge_correction_eV": 2.92, "nearest_atoms": ["Zr 0.00 0.00 0.00", "Se -1.77 -1.02 1.68", "Se 0.00 2.05 1.68", "Se 0.00 2.05 -1.68", "Se -1.77 -1.02 -1.68", "Se 1.77 -1.02 1.68", "Se 1.77 -1.02 -1.68", "W 1.69 2.96 0.00", "W -1.69 2.96 0.00", "W 1.71 -2.94 0.00", "W 3.41 -0.01 0.00", "W -3.41 -0.01 0.00", "W -1.71 -2.94 0.00"]}], "run_times": ["r²SCAN+rVV10 single point in our DFT code (48 atoms): 22 s on 4 vCPUs (AMD EPYC).", "r²SCAN+rVV10 rough relaxations of the search, up to eight in turn, in our DFT code, 15 runs (48 atoms): 84 to 1,476 s each on 4 vCPUs (AMD EPYC 9755).", "relaxations with a learned potential, and not DFT (48 atoms): 2 s on one shared H100.", "r²SCAN+rVV10 single point in our DFT code, 6 runs (108 atoms): 34 to 192 s each on 16 vCPUs (AMD EPYC, AMD EPYC 9755).", "r²SCAN+rVV10 relaxation in our DFT code, 8 runs (108 atoms): 95 to 367 s each on 16 vCPUs (AMD EPYC 9755).", "HSE06 single point in our DFT code (108 atoms): 14 s on one H200.", "HSE06 relaxation in our DFT code, 9 runs (108 atoms): 16 to 31 s each on one H100.", "HSE06 search for a lower electronic state in our DFT code, 4 runs (108 atoms): 46 to 61 s each on one H100.", "r²SCAN+rVV10 search for a lower electronic state in our DFT code, 4 runs (108 atoms): 478 to 735 s each on 16 vCPUs (AMD EPYC 9755, Intel Xeon 6975P-C).", "screened hybrid single point in our DFT code (108 atoms): 32 s on one H200.", "screened hybrid single point with a search for a lower electronic state in our DFT code, 4 runs (108 atoms): 44 to 106 s each on one H100.", "rev-vdW-DF2 single point in our DFT code (108 atoms): 33 s on 16 vCPUs (AMD EPYC).", "rev-vdW-DF2 relaxation with a search for a lower electronic state in our DFT code, 4 runs (108 atoms): 106 to 422 s each on 16 vCPUs (AMD EPYC 9755, Intel Xeon 6975P-C).", "r²SCAN+rVV10 spin–orbit single point in our DFT code (108 atoms): 16 s on one H200.", "r²SCAN+rVV10 spin–orbit single point with a search for a lower electronic state in our DFT code, 4 runs (108 atoms): 20 to 60 s each on one H100."]}